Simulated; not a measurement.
{"formula": "BaIn2O4", "space_group": "P2_1/m", "property": "point defect", "of": {"defect": "Sn on In's site", "site": ["In", "2e", 0.8442, 0.25, 0.8883]}, "method": {"name": "r²SCAN supercell at one k-point, searched from several starting structures in PBEsol, corrected for its size, and set against HSE06's band edges", "program": "VASP 6.6.1, with our DFT code for the band edges and the permittivity, and pydefect 0.10.1 for the correction"}, "notes": ["Charges from +1 to −1 were calculated, in a supercell of 70 atoms whose images lie 10.2 Å apart. There, at one mean-value k-point, away from Γ, VASP relaxed twelve defect structures with PBEsol, and then, with r²SCAN, the best at each charge that the defect held. A relaxation stops, often at its first step in the second functional, once it is predicted to gain under 4 meV more in the first or 8 meV in the second, and that gain is counted. One that runs out of steps may have up to 50 meV left. The size correction (after Kumagai and Oba) uses a static permittivity of 10.5 to 13.6 by axis. Of two sites it is on the one that is lowest at a charge of +1, by 0.01 eV in PBEsol. Its other charges were started only there, and on another site its levels may differ.", "The remaining notes are on the crystal's structure and ground state.", "The gap in r²SCAN is typically 20 to 30% too narrow, by our tests."], "caution": "Some of these results are doubtful; see the notes after them.", "structure": {"cell": {"a": 6.379, "b": 4.352, "c": 8.09, "beta": 101.19}, "sites": [["Ba", "2e", 0.2315, 0.25, 0.4267], ["In", "2e", 0.3457, 0.25, 0.8684], ["In", "2e", 0.8442, 0.25, 0.8883], ["O", "2e", 0.0396, 0.25, 0.6946], ["O", "2e", 0.1454, 0.25, 0.0702], ["O", "2e", 0.5593, 0.25, 0.6895], ["O", "2e", 0.6376, 0.25, 0.0693]], "relaxed_in": "r²SCAN", "starting_structure": "a calculated one from the Open Quantum Materials Database"}, "values": {"host_band_gap_eV": 3.7, "stable_charges": [1, 0], "transition_levels": [{"charges": "+1/0", "above_valence_band_eV": 3.67, "below_conduction_band_eV": 0.03, "kind": "shallow donor"}], "formation_energy_with_fermi_level_at_valence_band_top_eV": {"+1": -2.42, "0": 1.25}, "formation_energy_with_fermi_level_in_mid_gap_eV": -0.57, "growth_for_these_energies": {"favours_the_defect": "most", "chemical_potentials_from_elements_at_0_K_eV": {"Sn": -0.27, "In": -0.03}, "in_equilibrium_with": ["solid In₂O₃ from the Materials Project", "solid InO from Alexandria", "solid Ba₂SnO₄ from the Materials Project"]}}, "ground_state": {"method": "r²SCAN", "program": "our DFT code", "energy_above_hull_meV_per_atom": 0, "magnetic_order": "none"}, "notes_on_the_results": {"notes": ["Aligned by the mean electrostatic potential, HSE06's valence-band top lies 0.72 eV below r²SCAN's, and its conduction-band bottom 0.21 eV above r²SCAN's, whose gap is 2.78 eV with the supercell's settings. Unless it is said below, a deep level stays put while those edges move, so its depth changes by that edge's shift.", "The level (+1/0) is shallow: no deeper state of its electron was found by a search that began in PBEsol, and a hydrogen-like model with a calculated band mass of 0.34 free-electron masses binds it by roughly 0.03 eV.", "At a charge of +1, it has 6 O at 2.07 to 2.12 Å, where In had 6 O at 2.15 to 2.20 Å.", "At a charge of −1 the extra electrons spread widely from each of the search's usual starting structures that settled in PBEsol, whose conduction band lies too low. So four distorted starting structures were relaxed again at a k-point where that band lies 0.61 eV higher. The lowest structure that kept those electrons localised was relaxed in r²SCAN at the usual k-point, and kept them there too.", "With the Fermi level at the valence-band top, the formation energy is 6.14 eV at a charge of −1. By these runs that charge is never stable, and in a larger cell the defect may not keep it.", "O₂ is taken as no richer than at 1000 K and 1 bar, and all else is at 0 K. With the Fermi level less than 2.42 eV above the valence-band top its energy is below zero, so it would form until it had pushed the Fermi level back.", "Only the nearest neighbours are listed, so longer bonds may be left out. HSE06 often makes so wide a gap too narrow, by a few tenths of an eV or, in the widest, by over 2 eV, so levels may lie further from one edge or both than is given, and one just inside the true gap may be missed. The edges' error also passes into the formation energies of charged states, and of those with a shallow or localised carrier."], "on_the_method": {"known_error": "Twenty donors' levels were 0.15 eV from measured ones on average, but the seven deeper than 0.1 eV were 0.4 off and the worst 1.4; formation energies were 0.5 eV off for Schottky and Frenkel pairs, nearly all in halides, and a like calculation of neutral oxygen vacancies was 0.8 eV off."}}, "run_times": {"this_property": ["Our DFT code, r²SCAN single point (14 atoms, 48 k-points): 9 s on 4 vCPUs (AMD EPYC).", "Our DFT code, HSE06 single point with band energies (14 atoms, 50 k-points, bands at 1 k-point): 73 s on 16 vCPUs (AMD EPYC).", "Our DFT code, r²SCAN single point with band energies (14 atoms, 80 k-points, bands at 4 k-points): 11 s on 4 vCPUs (AMD EPYC).", "Our DFT code, r²SCAN DFPT Γ-point phonons, permittivity and Born charges with their ground state (14 atoms, 72 k-points, further k-points of its own for the field's response): 38 s on 16 vCPUs (AMD EPYC).", "pydefect, finite-size charge corrections, 18 runs: 2 to 3 s each on 4 vCPUs (AMD EPYC), summing to 44 s.", "Its runs, timed or not, include those on the perfect crystal, and any on an element, but not those behind its hull of competing phases."]}}